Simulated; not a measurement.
{"formula": "Ce4GaSbS9", "space_group": "Aea2", "property": "a calculation that gave no result", "of": {"calculation": "magnetocrystalline anisotropy", "settings": {"functional": "r2SCAN", "self-consistent": false}}, "method": {"name": "magnetocrystalline anisotropy, for the crystal as relaxed in r²SCAN", "program": "dft"}, "notes": ["The remaining notes are on the crystal's structure and ground state.", "r²SCAN leaves the 4f electron of trivalent Ce at the Fermi level, which can make an insulator a metal. A partly filled 4f shell has several states in r²SCAN, and a calculation can end in one that is up to 0.1 eV per atom above the lowest.", "Beside the open 4f shell of trivalent Ce, Eu or Yb, the gap in r²SCAN usually opens at the 4f levels, and was 4 to 8 times too narrow in our tests on five oxides.", "The ground state leaves out spin–orbit coupling, which may narrow its gap.", "r²SCAN can choose the wrong magnetic order, or give one to a crystal that really has none."], "caution": "The crystal's structure or ground state is in some doubt; see the notes after the results.", "structure": {"cell": {"a": 13.897, "b": 14.374, "c": 14.53}, "sites": [["Ce", "8b", 0.0993, 0.172, 0], ["Ce", "8b", 0.1043, 0.1127, 0.442], ["Ce", "8b", 0.1807, 0.1663, 0.7152], ["Ce", "8b", 0.1867, 0.3921, 0.4871], ["Ga", "8b", 0.0925, 0.3965, 0.2248], ["Sb", "8b", 0.1151, 0.4258, 0.759], ["S", "4a", 0, 0, 0.0047], ["S", "4a", 0, 0, 0.6385], ["S", "8b", -0.0027, 0.3099, 0.3199], ["S", "8b", 0.0704, 0.2523, 0.5714], ["S", "8b", 0.079, 0.0924, 0.2449], ["S", "8b", 0.1007, 0.4121, 0.9273], ["S", "8b", 0.1876, 0.3057, 0.1312], ["S", "8b", 0.2001, 0.4862, 0.3085], ["S", "8b", 0.2503, 0.0588, 0.5658], ["S", "8b", 0.2486, 0.2338, 0.3822]], "relaxed_in": "r²SCAN", "starting_structure": "a measured one from the Crystallography Open Database"}, "ground_state": {"method": "r²SCAN", "program": "dft", "energy_above_hull_meV_per_atom": 0, "magnetic_order": "ferromagnetic", "kind_of_order_is_decided_in_this_method": false}, "notes_on_the_results": {"notes": ["The anisotropy is not settled, since in r²SCAN the spins don't keep the calculated order.", "The remaining notes are on the crystal's structure and ground state.", "The magnetic order is undecided, since the lowest states are too close to rank with confidence."]}, "run_times": {"this_calculation": ["r²SCAN single point with force-theorem magnetic anisotropy, with its SCF unconverged (60 atoms, 16 k-points, spin-polarised): 22 min on 16 vCPUs (Intel Xeon).", "r²SCAN single point with force-theorem magnetic anisotropy, stopped by an error (60 atoms, 16 k-points, spin-polarised): 81 min on 32 vCPUs (Intel Xeon).", "r²SCAN single point, with its SCF unconverged (60 atoms, 16 k-points, spin-polarised): 28 min on 16 vCPUs (Intel Xeon).", "r²SCAN single point (60 atoms, 16 k-points, spin-polarised): 42 min on 32 vCPUs (AMD EPYC).", "Together these used 79 vCPU-hours."]}}